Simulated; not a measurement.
{"formula": "CaYAuSe3", "space_group": "Cmcm", "property": "Bader charges", "method": {"name": "r²SCAN, with Bader's analysis of the density", "program": "our DFT code", "known_error": "In our tests on over 100 crystals, our DFT code's and VASP's mean charges of an element differed by 0.01 e in the median, and by about 0.3 e at most, in perchlorates, where our DFT code's match a calculation with all the electrons."}, "notes": ["Sites are numbered by element in the order of the structure's list, and are given only where an element's atoms differ by 0.05 e or more.", "A Bader charge is not an oxidation state: in a salt it's usually smaller, and in an alloy it also counts how the atoms share the space.", "Our own script averages the atoms' charges, and gives any maximum of the density on a bond between two like atoms of a non-metal or metalloid to those atoms.", "The values leave out spin–orbit coupling.", "The remaining notes are on the crystal's structure and ground state.", "The gap in r²SCAN is typically 20 to 30% too narrow, by our tests."], "values": {"mean_charges_e": {"Ca": 1.54, "Y": 1.96, "Au": -0.29, "Se": -1.07}, "charges_of_unlike_sites_e": {"Se1": -1.03, "Se2": -1.09}, "mean_basin_volumes_Å3": {"Ca": 14.5, "Y": 15.0, "Au": 23.5, "Se": 30.9}}, "structure": {"cell": {"a": 4.037, "b": 13.502, "c": 10.702}, "sites": [["Ca", "4c", 0, 0.2357, 0.25], ["Y", "4a", 0, 0, 0], ["Au", "4c", 0, 0.5292, 0.25], ["Se", "4c", 0, 0.9002, 0.25], ["Se", "8f", 0, 0.3541, 0.5601]], "relaxed_in": "r²SCAN", "starting_structure": "a calculated one from the Alexandria database"}, "ground_state": {"method": "r²SCAN", "program": "our DFT code", "energy_above_hull_meV_per_atom": 97, "magnetic_order": "none"}, "run_times": {"this_property": ["Our DFT code, r²SCAN single point with Bader charges (12 atoms, 144 k-points): 57 s on 4 vCPUs (Intel Xeon)."]}}